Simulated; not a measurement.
{"formula": "Li2Tl3MoF9", "space_group": "P-3m1", "property": "effective masses", "method": {"name": "r²SCAN+U without spin–orbit coupling or phonons, as the bare bands' conductivity masses, averaged over each edge's carriers at 300 K", "program": "The DFT code and BoltzTraP2 26.3.1"}, "notes": ["A carrier's mass is the harmonic mean over directions.", "The distance to the next band is the least at one k-point, among the states within 0.1 eV of the edge.", "A density-of-states mass is that of one band with both spins which would hold as many carriers.", "Spin–orbit coupling on its heavy atoms can change the masses markedly.", "The moments are held in their order, which a real crystal may have lost at 300 K. Another order, even of nearly the same energy, can halve or double a heavy mass.", "These masses can depend strongly on the U, and with the same U two codes differed by a quarter in one of our tests. Real carriers in such a crystal may hop as small polarons, which are left out.", "The remaining notes are on the crystal's structure and ground state.", "The gap in r²SCAN+U may be too narrow, but a U on Mo or W can also open a gap in a crystal that is really a metal.", "r²SCAN+U can choose the wrong magnetic order, or give one to a crystal that really has none."], "caution": "Some of these results are doubtful; see the notes after them.", "structure": {"cell": {"a": 5.864, "c": 7.49}, "sites": [["Li", "2d", "1/3", "2/3", 0.1249], ["Tl", "1a", 0, 0, 0], ["Tl", "2d", "1/3", "2/3", 0.72], ["Mo", "1b", 0, 0, 0.5], ["F", "3e", 0.5, 0, 0], ["F", "6i", 0.1547, 0.8453, 0.3408]], "relaxed_in": "r²SCAN+U (U = 2.7 eV on Mo)", "starting_structure": "a calculated one from the Alexandria database"}, "values": {"electron_mass_mₑ": 22, "electron_masses_by_direction_mₑ": {"in the ab plane": 25, "along c": 17}, "electron_density_of_states_mass_mₑ": 8.2, "effective_density_of_conduction_states_at_300_K_per_cm3": 5.9e+20, "conduction_bottom_at": "A", "distance_to_the_next_conduction_band_of_its_spin_eV": 2.26, "distance_to_the_conduction_bottom_of_the_other_spin_eV": 1.15, "hole_mass_mₑ": 6.6, "hole_masses_by_direction_mₑ": {"in the ab plane": 5.4, "along c": 12}, "hole_density_of_states_mass_mₑ": 8.4, "effective_density_of_valence_states_at_300_K_per_cm3": 6.1e+20, "valence_top_at": "M", "distance_to_the_next_valence_band_of_its_spin_eV": 0.0, "distance_to_the_valence_top_of_the_other_spin_eV": 0.52}, "ground_state": {"method": "r²SCAN+U", "program": "dft", "energy_above_hull_meV_per_atom": 30, "magnetic_order": "ferromagnetic", "kind_of_order_is_decided_in_this_method": false}, "notes_on_the_results": {"notes": ["The remaining notes are on the crystal's structure and ground state.", "The magnetic order is undecided, since the lowest states are too close to rank with confidence.", "The gap depends on the order: in r²SCAN+U and on the same k-points, another state, with opposed spins and no net moment, has a gap that is 0.09 eV wider."], "on_the_method": {"known_error": "We have no test on magnets or on bands as narrow as its electrons' and holes', whose masses depend strongly on the functional and the U, and whose real carriers often hop as small polarons."}}, "run_times": {"this_property": ["r²SCAN+U single point with band energies, 5 runs (15 atoms, 288 k-points, spin-polarised): from 14 s (bands at 38 k-points) to 66 s (bands at 320 k-points) on 16 vCPUs (Intel Xeon), summing to 3.4 min.", "BoltzTraP2, band interpolation and Boltzmann transport (15 atoms, 3 bands, 201 irreducible k-points): 5 s on 4 vCPUs (AMD EPYC).", "Together these used 54 vCPU-minutes."]}}